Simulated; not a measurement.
{"property": "hyperfine couplings of a paramagnetic defect, as ESR and ENDOR would see them", "host": "monoclinic HfO₂", "formula": "HfO2", "defect": "La on a site of Hf", "symbol": "La_Hf", "charge": 2, "spin_S": "3/2", "method": "Every coupling is calculated by DFT, and not measured, in the plane-wave PAW program VASP 6.6.1 (a patched build), with the tensors as in Szász, Hornos, Marsman and Gali (Phys. Rev. B 88, 075202). Each is under its method's name: the screened hybrid HSE06; DD-PBE0, an unscreened hybrid with a share of 1/ε∞ = 0.22 of exact exchange (with ε∞ from r²SCAN in our DFT code); the meta-GGA r²SCAN; or the GGA PBEsol. With less exact exchange a trapped carrier tends to spread further. The cell has 144 sites, on r²SCAN's lattice from our DFT code, with the Γ point alone, a cutoff of 400 eV and the PAW files Hf_sv, La_GW and O. The starting structure and the spin came from an earlier search over sites, shapes and spins, in r²SCAN and HSE06 in our DFT code. HSE06 relaxed it at that spin, aiming at forces under 0.05 eV/Å. Each method was then made self-consistent at that one structure and spin, from HSE06's orbitals. The contact term includes VASP's perturbative term for the core's polarisation at O, which VASP finds with a GGA's potential in every method. It leaves out the frozen core's polarisation at Hf and La. No quadrupole coupling is given for La and Hf, as the field gradient there depends too much on the PAW file or on spin–orbit coupling. No zero-field splitting is given, since this method can't give one for spins on heavier atoms or on separate anions. The calculation is scalar-relativistic, with no spin–orbit coupling, and so has no g shift and no orbital term. It has no vibrations either. Nuclear spins, moments and abundances are from EasySpin's table, after Stone (IAEA INDC(NDS)-0658 and 0650).", "lab_check": "For nuclei other than transition-metal guests' own, the method passed its check against 73 measured couplings of 45 centres: HSE06's median error in a coupling's size was 7%, with 65 within 30%. DD-PBE0's was 7%, r²SCAN's 10% and PBEsol's 19%. HSE06's median error in 16 measured quadrupole couplings' sizes was 8%, and 58 of 71 centres had the point group of their source's model. Signs weren't checked, and many of the measured values were read from abstracts or from others' tables. Another 8 measured centres have no finished calculation.", "known_error": "In tests in HSE06 on a few centres, the largest coupling of the atom with the most spin changed by up to 7% in a cell twice as large (5 centres, in SiC, AlN, Si₃N₄ and HfO₂), by up to 3% with a higher cutoff and finer grids (9 centres), and by under 1% when relaxed further (10). In the first two of those tests, weaker couplings changed by up to 11% and 6%. All of those were at the Γ point. For five more centres in smaller cells of InGaZnO₄, In₂O₃ and ZnO, three of them at a mean-value point, the higher cutoff and finer grids changed none by over 4%. In narrower gaps the spin reaches further, and the errors are larger: for Se⁺ in Si, in PBEsol, 512 sites on a mesh changed the nearest Si's coupling by about 20%, and a weaker one by over a factor of two. Each PAW file was tested on a few small radicals or free ions, against all-electron X2C in PySCF in the same functional, with the coupling's operator by our own code. Each isotope below has VASP's error in a for the worst test with s-like spin, and for the worst with pure p or d spin, whose a comes from polarisation alone, where there was such a test. Those errors are percentages of the all-electron HSE06 value, and a positive one lies on the side away from zero. With p or d spin, much of r²SCAN's and PBEsol's difference from HSE06 in a is this error in the core's treatment, so b and the atoms' spins compare the functionals more fairly. The field gradients weren't tested in that way. Quadrupole couplings of B, Zn, Ga, Ge and In may be somewhat off. Searching 61 defects again, with three times the random moves, found a lower state at 7 of their 183 stable charges (4%).", "definitions": "Couplings are for H = S·A·I, with the state's whole spin S, and include the sign of the isotope's magnetic moment. The isotropic part a is the contact term. The axial part b is half of the dipolar principal value of largest size, so an axial tensor has a + 2b along its axis and a − b across it. At g = 2, 28.0 MHz splits a line by 1 mT. Vzz is the electric field gradient's principal value of largest size, and η is |Vxx − Vyy|/|Vzz|. In the methods other than HSE06, b and Vzz are from the principal values whose axes lie nearest to HSE06's. An atom's spin is the net spin, in electrons, of all the space that is nearer to it than to any other atom, so a vacancy's is shared among its neighbours. The parts by angular momentum are those within its PAW sphere, which misses much of a diffuse orbital and can take in some of a neighbour's. Places are in Å from the defect's middle. They and the axes are in the Cartesian frame of the primitive cell below. A small v is a vacancy.", "notes": ["The search met a lower state, at this charge or another, in which the host had rearranged further or another defect had formed. That state wasn't taken as a start."], "structure_in_HSE06": {"in_words": "One La lies on a 7-fold site of Hf, with 7 O at 2.34 to 2.42 Å.", "atoms_as_element_x_y_z_spin": ["La 0.00 0.00 0.00 0.04", "O 2.10 0.94 0.43 0.48", "O 0.69 -0.77 2.11 0.01", "O 1.01 -2.07 -0.49 0.53", "O -1.01 1.50 -1.53 0.05", "O -1.29 1.54 1.29 0.01", "O -1.23 -1.25 -1.67 0.01", "O -1.73 -1.28 1.10 0.01", "O -3.25 1.71 -2.26 0.81", "O 3.95 1.37 1.31 0.45", "O 1.56 -4.17 0.29 0.41"]}, "spin_on_all_atoms_by_element": {"HSE06": {"Hf": -0.1, "La": 0.04, "O": 3.06}, "DD-PBE0": {"Hf": -0.1, "La": 0.04, "O": 3.06}, "r²SCAN": {"Hf": -0.11, "La": 0.04, "O": 3.07}, "PBEsol": {"Hf": -0.09, "La": 0.05, "O": 3.04}}, "isotopes": {"¹³⁹La": {"I": "7/2", "γ/2π_MHz/T": 6.061, "Q_barn": 0.2, "natural_abundance_percent": 99.91, "tests_on_radicals": {"with pure d spin": "none", "with s-like spin": {"all_electron_a_in_HSE06_MHz": 2920, "VASP's_error_percent": {"HSE06": -8, "r²SCAN": -11, "PBEsol": -17}}, "VASP's_error_in_b_in_HSE06_percent": -2}}, "¹⁷O": {"I": "5/2", "γ/2π_MHz/T": -5.774, "Q_barn": -0.0256, "natural_abundance_percent": 0.038, "tests_on_radicals": {"with s-like spin": {"all_electron_a_in_HSE06_MHz": -275, "VASP's_error_percent": {"HSE06": 3, "r²SCAN": 15, "PBEsol": 6}}, "with pure p spin": {"all_electron_a_in_HSE06_MHz": -58.8, "VASP's_error_percent": {"HSE06": 5, "r²SCAN": 69, "PBEsol": 19}}, "VASP's_error_in_b_in_HSE06_percent": 2}}, "¹⁷⁷Hf": {"I": "7/2", "γ/2π_MHz/T": 1.728, "Q_barn": 3.37, "natural_abundance_percent": 18.6, "tests_on_radicals": {"with pure d spin": "none", "with s-like spin": {"all_electron_a_in_HSE06_MHz": 511, "VASP's_error_percent": {"HSE06": 10, "r²SCAN": 10, "PBEsol": 12}}, "VASP's_error_in_b_in_HSE06_percent": -7}}}, "about_the_shells": "No symmetry was imposed on the runs. The approximate point group has those of the crystal's operations that keep the nearby atoms within 0.07 Å (0.2 Å in a flexible network, if its bonds match), and the main spins and their couplings within 15%, in HSE06 or on a mesh if one was run. Spins and tensors are averaged over it, since the supercell and its k-point often have less symmetry than the defect. Where they split like nuclei by more than that, the group found is too low. A shell is the nuclei of one element that lie about as far from the defect's middle and whose principal values match within about 5% of the largest, by symmetry or by chance. Its values are their mean, and its place, neighbours and axis are those of one of them. Only the defect's own atoms, those with the most spin and the most strongly coupled are given, and none that lies nearly as close to the defect's image in the next cell. The values are for one frozen structure, whose spin can be gathered on fewer atoms than ESR finds. A real centre that hops or tunnels between like distortions shows their average, and one on another of the host's sites may differ.", "approximate_point_group": "C1", "shells": [{"nucleus": "¹³⁹La", "count": 1, "role": "the defect's own", "place_Å": "0.00 0.00 0.00", "from_the_nearest_atom_with_the_most_spin_Å": 4.31, "neighbours": "7 O at 2.34 to 2.42 Å", "spin_on_each_atom": {"HSE06": 0.039, "DD-PBE0": 0.04, "r²SCAN": 0.043, "PBEsol": 0.049}, "spin_in_its_sphere_in_HSE06": {"s": 0.006, "p": 0.027, "d": 0.004, "f": 0.006}, "isotropic_a_MHz": {"HSE06": 68.0, "DD-PBE0": 67.6, "r²SCAN": 79.7, "PBEsol": 56.7}, "axial_b_MHz": {"HSE06": -9.98, "DD-PBE0": -10.0, "r²SCAN": -10.7, "PBEsol": -11.3}, "principal_values_in_HSE06_MHz": [86.6, 69.3, 48.0]}, {"nucleus": "¹⁷O", "count": 1, "role": "the one with the most spin in HSE06", "place_Å": "-3.25 1.71 -2.26", "neighbours": "3 Hf at 2.13 to 2.28 Å and 1 O at 2.37 Å", "spin_on_each_atom": {"HSE06": 0.809, "DD-PBE0": 0.79, "r²SCAN": 0.681, "PBEsol": 0.506}, "spin_in_its_sphere_in_HSE06": {"s": 0.012, "p": 0.65}, "isotropic_a_MHz": {"HSE06": -15.1, "DD-PBE0": -14.1, "r²SCAN": -27.3, "PBEsol": -6.48}, "core's_part_of_a_in_HSE06_MHz": 34.2, "axial_b_MHz": {"HSE06": -40.3, "DD-PBE0": -39.5, "r²SCAN": -34.4, "PBEsol": -24.7}, "principal_values_in_HSE06_MHz": [-95.6, 25.2, 25.1], "axis_of_b_in_HSE06": "0.67 0.65 -0.36", "quadrupole_coupling_eQVzz/h_MHz": {"HSE06": -14.1, "DD-PBE0": -13.8, "r²SCAN": -11.7, "PBEsol": -7.82}, "η_in_HSE06": 0.18}, {"nucleus": "¹⁷O", "count": 2, "place_Å": "1.01 -2.07 -0.49", "from_the_nearest_atom_with_the_most_spin_Å": 5.96, "neighbours": "2 Hf at 2.05 to 2.22 Å, 1 O at 2.31 Å and 1 La at 2.35 Å", "spin_on_each_atom": {"HSE06": 0.506, "DD-PBE0": 0.5, "r²SCAN": 0.468, "PBEsol": 0.416}, "spin_in_its_sphere_in_HSE06": {"s": 0.011, "p": 0.432}, "isotropic_a_MHz": {"HSE06": -20.2, "DD-PBE0": -19.0, "r²SCAN": -26.5, "PBEsol": -12.2}, "core's_part_of_a_in_HSE06_MHz": 23.3, "axial_b_MHz": {"HSE06": -27.2, "DD-PBE0": -26.8, "r²SCAN": -25.2, "PBEsol": -21.7}, "principal_values_in_HSE06_MHz": [-74.6, 7.09, 6.79], "axis_of_b_in_HSE06": "0.08 0.93 -0.35", "quadrupole_coupling_eQVzz/h_MHz": {"HSE06": -8.7, "DD-PBE0": -8.55, "r²SCAN": -7.73, "PBEsol": -6.52}, "η_in_HSE06": 0.2}, {"nucleus": "¹⁷O", "count": 1, "place_Å": "3.95 1.37 1.31", "from_the_nearest_atom_with_the_most_spin_Å": 8.04, "neighbours": "1 O at 2.09 Å and 4 Hf at 2.20 to 2.45 Å", "spin_on_each_atom": {"HSE06": 0.454, "DD-PBE0": 0.451, "r²SCAN": 0.425, "PBEsol": 0.388}, "spin_in_its_sphere_in_HSE06": {"s": 0.012, "p": 0.389}, "isotropic_a_MHz": {"HSE06": -25.0, "DD-PBE0": -23.9, "r²SCAN": -31.0, "PBEsol": -17.5}, "core's_part_of_a_in_HSE06_MHz": 21.1, "axial_b_MHz": {"HSE06": -24.6, "DD-PBE0": -24.4, "r²SCAN": -23.1, "PBEsol": -20.3}, "principal_values_in_HSE06_MHz": [-74.3, -0.49, -0.18], "axis_of_b_in_HSE06": "0.89 0.07 0.45", "quadrupole_coupling_eQVzz/h_MHz": {"HSE06": -7.26, "DD-PBE0": -7.18, "r²SCAN": -6.56, "PBEsol": -5.64}, "η_in_HSE06": 0.05}, {"nucleus": "¹⁷O", "count": 1, "place_Å": "1.56 -4.17 0.29", "from_the_nearest_atom_with_the_most_spin_Å": 8.01, "neighbours": "3 Hf at 2.09 to 2.24 Å and 1 O at 2.31 Å", "spin_on_each_atom": {"HSE06": 0.413, "DD-PBE0": 0.413, "r²SCAN": 0.395, "PBEsol": 0.363}, "spin_in_its_sphere_in_HSE06": {"s": 0.01, "p": 0.352}, "isotropic_a_MHz": {"HSE06": -18.0, "DD-PBE0": -16.9, "r²SCAN": -22.7, "PBEsol": -10.1}, "core's_part_of_a_in_HSE06_MHz": 18.9, "axial_b_MHz": {"HSE06": -22.0, "DD-PBE0": -22.0, "r²SCAN": -20.9, "PBEsol": -18.3}, "principal_values_in_HSE06_MHz": [-62.1, 4.3, 3.83], "axis_of_b_in_HSE06": "-0.46 0.88 -0.07", "quadrupole_coupling_eQVzz/h_MHz": {"HSE06": -6.73, "DD-PBE0": -6.73, "r²SCAN": -6.2, "PBEsol": -5.44}, "η_in_HSE06": 0.25}, {"nucleus": "¹⁷⁷Hf", "count": 1, "place_Å": "2.94 -2.75 -0.38", "from_the_nearest_atom_with_the_most_spin_Å": 7.86, "neighbours": "7 O at 2.05 to 2.18 Å", "spin_on_each_atom": {"HSE06": -0.024, "DD-PBE0": -0.022, "r²SCAN": -0.02, "PBEsol": -0.014}, "spin_in_its_sphere_in_HSE06": {"s": -0.001, "p": -0.001, "d": -0.024}, "isotropic_a_MHz": {"HSE06": -8.54, "DD-PBE0": -8.27, "r²SCAN": -7.95, "PBEsol": -6.39}, "axial_b_MHz": {"HSE06": 0.25, "DD-PBE0": 0.24, "r²SCAN": 0.2, "PBEsol": 0.14}, "principal_values_in_HSE06_MHz": [-8.87, -8.71, -8.04], "axis_of_b_in_HSE06": "0.50 0.19 0.85"}, {"nucleus": "¹⁷⁷Hf", "count": 1, "place_Å": "2.38 0.26 2.40", "from_the_nearest_atom_with_the_most_spin_Å": 7.45, "neighbours": "7 O at 2.00 to 2.31 Å", "spin_on_each_atom": {"HSE06": -0.013, "DD-PBE0": -0.013, "r²SCAN": -0.012, "PBEsol": -0.009}, "spin_in_its_sphere_in_HSE06": {"s": -0.001, "d": -0.013}, "isotropic_a_MHz": {"HSE06": -8.0, "DD-PBE0": -7.65, "r²SCAN": -6.69, "PBEsol": -5.22}, "axial_b_MHz": {"HSE06": 0.4, "DD-PBE0": 0.4, "r²SCAN": 0.41, "PBEsol": 0.46}, "principal_values_in_HSE06_MHz": [-8.76, -8.03, -7.21]}, {"nucleus": "¹⁷O", "count": 1, "place_Å": "-1.01 1.50 -1.53", "from_the_nearest_atom_with_the_most_spin_Å": 2.37, "neighbours": "3 Hf at 2.13 to 2.17 Å, 1 La at 2.37 Å and 1 O at 2.37 Å", "spin_on_each_atom": {"HSE06": 0.053, "DD-PBE0": 0.056, "r²SCAN": 0.067, "PBEsol": 0.067}, "spin_in_its_sphere_in_HSE06": {"s": 0.001, "p": 0.049}, "isotropic_a_MHz": {"HSE06": -2.1, "DD-PBE0": -2.0, "r²SCAN": -2.99, "PBEsol": -1.12}, "core's_part_of_a_in_HSE06_MHz": 2.7, "axial_b_MHz": {"HSE06": -3.27, "DD-PBE0": -3.43, "r²SCAN": -3.89, "PBEsol": -3.5}, "principal_values_in_HSE06_MHz": [-8.64, 1.28, 1.06], "axis_of_b_in_HSE06": "0.70 -0.40 0.58", "quadrupole_coupling_eQVzz/h_MHz": {"HSE06": 0.64, "DD-PBE0": 0.59, "r²SCAN": 0.54, "PBEsol": 0.62}, "η_in_HSE06": 0.85}], "agreement_between_methods": {"about": "Each is against HSE06. The overlap is 1 − Σ|s − s′|/Σ(|s| + |s′|) over all atoms, and is 1 where their spins are the same. The counts and the mean are over the shells above that have a principal value of 5 MHz or more in HSE06, and the mean is of the changes' sizes, in the principal value whose axis lies nearest to that of HSE06's largest. DD-PBE0 has nearly HSE06's share of exact exchange in this host, so their agreement is little test.", "DD-PBE0": {"overlap_of_the_atoms'_spins": 0.99, "shells_with_the_same_sign_of_a": "8 of 8", "same_strongest_shell": true, "mean_change_in_the_largest_principal_value_percent": 2}, "r²SCAN": {"overlap_of_the_atoms'_spins": 0.92, "shells_with_the_same_sign_of_a": "8 of 8", "same_strongest_shell": false, "mean_change_in_the_largest_principal_value_percent": 9}, "PBEsol": {"overlap_of_the_atoms'_spins": 0.81, "shells_with_the_same_sign_of_a": "8 of 8", "same_strongest_shell": false, "mean_change_in_the_largest_principal_value_percent": 23}}, "host_crystal": {"space_group": "P2_1/c", "primitive_cell_Å": ["5.1136 0.0000 -0.0068", "0.0000 5.1816 0.0000", "-0.8647 0.0000 5.2237"], "supercell_matrix": [[-1, 2, -1], [1, 2, 1], [2, -1, -1]], "nearest_image_Å": 12.4}, "run_times": ["a rough start in PBEsol or PBEsol+U, an HSE06 relaxation, and the couplings in HSE06 and then in the three other methods, in VASP (144 atoms): 10,477 s on 16 vCPUs (AMD EPYC)."]}